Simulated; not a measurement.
{"formula": "La2NiPt3Si4", "space_group": "P-4m2", "property": "electron–phonon coupling and superconductivity", "method": {"name": "Harmonic phonons and their coupling to the electrons by linear response in PBEsol, with spin–orbit coupling, and then the isotropic Eliashberg equations, with an assumed μ* of 0.13, the conventional value (arXiv:cond-mat/9604124), which we take at the phonons' root mean square energy", "program": "dft", "known_error": "In our tests on 11 heavy superconductors it gave 0.4 to 3.4 times the measured transition temperatures, and typically 0.8 times."}, "notes": ["The mesh of phonons stands for a supercell 12 Å wide. The electrons' smearing of 0.4 eV, with which the phonons were calculated, can hide a weak charge-density wave. For the sums over the Fermi surface, the phonons and their coupling were interpolated onto a much denser mesh.", "Spin fluctuations are left out, and if they are strong here they would lower the transition, or remove it.", "Our own script gets the gap at 0 K, which is Δ and not 2Δ, from the isotropic transition by Mitrović's fit, the coherence length from that gap, and the penetration depth from λ and the plasma energy, as means over directions for a crystal without defects.", "It's in PBEsol since we don't run r²SCAN's linear response with spin–orbit coupling."], "caution": "Some of these results are doubtful; see the notes after them.", "structure": {"cell": {"a": 4.258, "c": 9.852}, "sites": [["La", "2g", 0, 0.5, 0.2507], ["Ni", "1a", 0, 0, 0], ["Pt", "1b", 0.5, 0.5, 0], ["Pt", "2g", 0, 0.5, 0.6227], ["Si", "1c", 0.5, 0.5, 0.5], ["Si", "1d", 0, 0, 0.5], ["Si", "2g", 0, 0.5, 0.8775]], "relaxed_in": "r²SCAN", "starting_structure": "a calculated one from the Alexandria database"}, "values": {"electron_phonon_coupling_lambda": 0.72, "lambda_by_the_element_that_moves": {"La": 0.12, "Ni": 0.1, "Pt": 0.33, "Si": 0.17}, "three_lowest_branches_share_of_lambda_percent": 37, "most_strongly_coupled_share_of_the_zone_that_gives_half_of_lambda_percent": 43, "superconducting_temperature_K": 3.5, "superconducting_temperature_at_other_mu_star_K": {"0.10": 4.7, "0.16": 2.5}, "superconducting_temperature_anisotropic_K": 4.0, "superconducting_temperature_by_mcmillans_formula_K": 4.0, "superconducting_temperature_by_allen_and_dynes_formula_K": 4.1, "superconducting_gap_meV": 0.55, "gap_spread_percent": 68, "london_penetration_depth_nm": 66, "coherence_length_nm": 91, "sommerfeld_coefficient_with_phonon_enhancement_mJ_per_K2_per_mol_of_formula_units": 25, "states_of_both_spins_at_fermi_level_per_eV_per_atom": 0.62, "plasma_energy_eV": 3.9, "root_mean_square_fermi_speed_1e6_m_per_s": 0.41, "coupling_weighted_logarithmic_mean_phonon_energy_meV": 12, "coupling_weighted_root_mean_square_phonon_energy_meV": 18, "lambda_times_mean_square_phonon_energy_meV2": 240, "phonon_energy_below_which_half_of_lambda_lies_meV": 11, "highest_phonon_energy_meV": 43}, "ground_state": {"method": "r²SCAN", "program": "dft", "energy_above_hull_meV_per_atom": 0, "magnetic_order": "none"}, "notes_on_the_results": {"notes": ["The values aren't for the structure given, but for the one to which it relaxes again in PBEsol without spin–orbit coupling, where its volume is 2.2% smaller.", "The density of states is averaged over much less than 0.1 eV, and a mean over that range differs from it.", "The anisotropic transition temperature is from equations that let the gap vary over the Fermi surface, and follow the density of states away from the Fermi level. At a quarter of that temperature, the middle 90% of the states at the Fermi level have gaps of 0.47 to 0.87 meV, a spread of 68% of their mean.", "With an eighth of the points on the mesh for the Fermi surface, λ comes out within 1%, and the transition within 0.1 K. The full mesh's density of states is within 3% of the converged one. The phonons' own mesh wasn't refined. At q = (0, 0, 0.5), q = (0.5, 0, 0.5) and q = (0.5, 0.5, 0.5) in the reciprocal axes of the cell that is given, where a distortion would double the primitive cell, the phonons are merely interpolated, so an instability there could be missed."]}, "run_times": {"this_property": ["PBEsol single point, 2 runs (10 atoms): 7 s (64 k-points) and 19 s (486 k-points) on 4 vCPUs (Intel Xeon).", "PBEsol relaxation (10 atoms, 216 k-points, 6 steps): 25 s on 4 vCPUs (Intel Xeon).", "PBEsol+SOC DFPT electron–phonon coupling with its ground state, Boltzmann resistivity and Eliashberg equations (10 atoms, 216 k-points, 8-point q-mesh, 4,096-point fine k- and q-mesh): 2.6 h on 60 vCPUs (Intel Xeon).", "Together these used 158 vCPU-hours."]}}